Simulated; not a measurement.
{"formula": "La2CuO4", "space_group": "I4/mmm", "property": "infrared spectrum", "method": {"name": "PBEsol+U (U = 7 eV on Cu), from the harmonic vibrations at Γ and the Born charges", "program": "dft", "known_error": "In our tests of r²SCAN on 200 measured infrared and Raman lines of 41 crystals, half of the frequencies were within 1.6% and nine in ten within 7%, soft ones worst, but no intensity was compared with a measurement; none of those tests was in PBEsol+U."}, "notes": ["By symmetry, the optical modes are 2A1g + 2Eg, seen in Raman spectra alone; 3A2u + 4Eu, seen in infrared spectra alone; and B2u, seen in neither.", "The magnetic order has less symmetry than the atoms, and the modes are averaged over its domains, so any splitting that it causes is left out.", "The lines are at their harmonic, transverse frequencies. Stability away from Γ wasn't calculated. Only some are described one by one, mostly the strongest. Intensities are areas, averaged over directions and for a mole of the formula as it's written. A relative one has the largest as 100. Brackets give the direction of the field that is absorbed. Only the main shares of the kinetic energy are given. A line with no motion named may still stretch bonds.", "The remaining notes are on the crystal's structure and ground state.", "A measured crystal that otherwise matches it is reported with a distortion to a lower symmetry, which the calculated one lacks.", "r²SCAN can choose the wrong magnetic order, or give one to a crystal that really has none."], "caution": "Some of these results are doubtful; see the notes after them.", "structure": {"cell": {"a": 3.778, "c": 13.206}, "sites": [["La", "4e", 0, 0, 0.3613], ["Cu", "2a", 0, 0, 0], ["O", "4c", 0, 0.5, 0], ["O", "4e", 0, 0, 0.1849]], "relaxed_in": "r²SCAN", "starting_structure": "a calculated one from the Materials Project"}, "values": {"infrared_active_lines": 7, "strongest_line_cm-1": 215, "its_intensity_km_per_mol": 2092, "total_intensity_km_per_mol": 5822, "highest_polar_longitudinal_frequency_cm-1": 732, "lines": [{"frequency_cm-1": 36, "symmetry": "Eu (⊥ c)", "relative_intensity": 82, "raman_active": false, "kinetic_energy": "O 88%"}, {"frequency_cm-1": 164, "symmetry": "Eu (⊥ c)", "relative_intensity": 5, "raman_active": false, "kinetic_energy": "Cu 56%, O 25%, La 20%"}, {"frequency_cm-1": 215, "symmetry": "A2u (∥ c)", "relative_intensity": 100, "raman_active": false, "kinetic_energy": "O 84%, La 15%"}, {"frequency_cm-1": 328, "symmetry": "Eu (⊥ c)", "relative_intensity": 39, "raman_active": false, "kinetic_energy": "O 86%"}, {"frequency_cm-1": 489, "symmetry": "A2u (∥ c)", "relative_intensity": 14, "raman_active": false, "kinetic_energy": "O 98%"}, {"frequency_cm-1": 703, "symmetry": "Eu (⊥ c)", "relative_intensity": 38, "raman_active": false, "kinetic_energy": "O 85%", "motion": "stretches Cu–O"}], "all_absorbing_lines_cm-1": [36, 139, 164, 215, 328, 489, 703], "their_relative_intensities": [82, 1, 5, 100, 39, 14, 38]}, "ground_state": {"method": "r²SCAN", "program": "dft", "energy_above_hull_meV_per_atom": 29, "magnetic_order": "antiferromagnetic"}, "notes_on_the_results": {"notes": ["Perturbation theory here doesn't take r²SCAN with spin, so the crystal was relaxed again in PBEsol+U, with a U of 7 eV on Cu. These results are for that crystal, and the structure that is given is the one from which it began. The new cell is 1.5% smaller, and its gap on the k-mesh is 1.43 eV.", "The second strongest line, at 36 cm⁻¹, is 82% as strong as the strongest, so a small error could make them change places.", "The Born charges, as means over directions and each element's atoms, are 4.17 for La, 1.93 for Cu and −2.57 for O.", "The polar mode at 36 cm⁻¹ is so soft that a small error in the forces would move it far.", "The remaining notes are on the crystal's structure and ground state.", "The crystal lies 29 meV per atom above another structure of this formula, one from the Materials Project in space group I4/mmm too but with its atoms arranged differently.", "Without a U, the gap in r²SCAN of a compound with moments on an open d shell can be several times too narrow."]}, "run_times": {"this_property": ["PBEsol+U single point, 5 runs (14 atoms, spin-polarised): from 5 s (36 k-points, light settings) to 17 s (200 k-points) on 4 vCPUs (AMD EPYC), summing to 44 s.", "PBEsol+U search for the lowest filling of the orbitals, 2 runs (14 atoms, 3×3×3 k-mesh, spin-polarised, light settings): 4 s each on 4 vCPUs (AMD EPYC).", "PBEsol+U relaxation (14 atoms, 75 k-points, spin-polarised, 7 steps): 35 s on 16 vCPUs (AMD EPYC).", "PBEsol+U single point with band energies (14 atoms, 200 k-points, bands at 64 k-points, spin-polarised): 18 s on 16 vCPUs (AMD EPYC).", "PBEsol+U single point with band energies, 2 runs (14 atoms, 200 k-points, spin-polarised): 14 s (bands at 10 k-points) and 17 s (bands at 19 k-points) on 4 vCPUs (AMD EPYC).", "PBEsol+U DFPT Γ-point phonons, permittivity and Born charges with their ground state (14 atoms, 96 k-points, 8×8×8 k-mesh for the field's response in a reduced basis, spin-polarised): 12 min on 16 vCPUs (AMD EPYC).", "Together these used 3.5 vCPU-hours."]}}